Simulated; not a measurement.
{"step": "SiCl2N(CH3)2* → SiClN(CH3)2* + Cl*", "face": "Ti₅Si₃(0001)", "about": "Part of a network of reactions for the thermal atomic layer deposition of Ti5Si3 on itself. The slab was cut from the crystal at rev-vdW-DF2's lattice (a = 7.444, c = 5.105 Å), and is 7.7 Å thick, with its lowest 53% of atoms held and Si and Ti outermost. In rev-vdW-DF2 it had the lowest surface energy of 13 endings of 3 low-index faces that aren't polar, each in its smallest cell, at chemical potentials midway between those of the film's equilibria with its two neighbouring solids. It's a magnet in rev-vdW-DF2, with up to 0.3 μB on an atom, and the learned potentials that proposed its structures take no spin. In rev-vdW-DF2's tests of this slab with Cl, CO and an adatom, a finer k-mesh than the energies' moved an energy of adsorption by up to 0.005 eV (0.2%), and more held layers by 0.08 eV (3.8%), where the percentages are of those energies' mean size. The moments lie in the slab's held underside, and the calculated crystal has none. They vary by a few μB a cell with the method and the k-mesh, at little cost in energy. r²SCAN+rVV10 would make the clean slab a stronger magnet, and 10 meV an atom lower than without spin, but that state isn't used.", "method": "Plane-wave PAW DFT in our DFT code. rev-vdW-DF2 made the structures and vibrations, from starts that learned potentials proposed, and r²SCAN+rVV10, optB88-vdW and RPBE are single points on those structures. optB88-vdW is close kin to rev-vdW-DF2, so their agreement shows little, and RPBE has no dispersion, so it binds large fragments too weakly. A star marks what is adsorbed. Each fragment is alone in its cell on a clean face, where a film that grows is crowded and rough. Energies are electronic, with no zero-point energy unless they say so. The slab is Ti54Si36, with its lowest 48 atoms held, in a cell of 1.44 nm² by 25 Å, with a dipole correction. Its k-mesh is 2×2 shifted for structures and 3×3 shifted for energies, which are extrapolated from a Gaussian smearing of 0.2 eV. Each energy had a search for lower electronic states. rev-vdW-DF2's also tested for a magnet, and the other methods have spin only where it found one. Wavenumbers are with the slab held still, so by the reduced mass the stretch of a bond to one of its atoms is too low, by up to about half where that atom is much the lighter. Reactants and products are each at their lowest found, and apart, from runs that aren't among those timed here. Atoms count as bonded within 1.22 times the sum of their covalent radii plus 0.1 Å, and hollows of different stacking aren't told apart.", "search": "The learned potential PET-MAD began 18 scans and 40 guesses with the bonds half made, and refined the lowest, which it also tried at 24 other places. Another learned potential climbed from 32 copies of the lowest tops. DFT tried 2 of the lowest paths, and a lower one may exist. Moves between sites and conformers are taken to be faster than the step. One calculator jumped between all these structures, which is the likely cause of any warning on its trajectory's energy.", "known_errors": ["Against 15 barriers of small molecules on Ru, Rh, Ir and NiAl, derived from measurements (three are those of functionals that match molecular beams, one of them RPBE), the mean absolute error was 0.41 eV (46% of the mean size) in rev-vdW-DF2, 0.50 (55%) in r²SCAN+rVV10, 0.35 (39%) in optB88-vdW and 0.16 (18%) in RPBE. On average rev-vdW-DF2 put the 7 from the gas 0.56 eV (77%) too low, the 5 splittings on the surface 0.29 eV (31%) too low and the 3 recombinations 0.28 eV (22%) too high. In rev-vdW-DF2, 29 differences between them of over 0.2 eV (0.87 on average) were 58% off, and 86% had the right sign. So rev-vdW-DF2 missed our pass mark (0.2 eV and 25%, with differences under 50% off and 85% right in sign). RPBE met it. Trends between faces are barely tested. No measured case had a halogen, a precursor or a large ligand, or was on Mo or a silicide.", "A random 162 steps were searched again on PET-MAD alone, about three times as hard and from another seed. In rev-vdW-DF2 its top was over 0.1 eV lower (about 14% of a typical barrier) in 24, and that much higher in 11. Only 10 of the lower ones were converged saddles that lead to the products, and those were at most 0.5 eV lower.", "As a test of the program alone, VASP made r²SCAN+rVV10 single points on the same structures for 1099 steps of smaller fragments without spin. Its barriers differed from our DFT code's by a mean 0.004 eV (0.6% of their mean size), and by at most 0.03."], "outcome": "The top is a saddle that was converged on DFT's forces, with a negative curvature along its mode. DFT relaxations from its two sides gave the structures before and after it. Those could stop at 0.05 eV/Å, so either may be a shelf and no true minimum.", "top_above_the_reactants_eV": {"r²SCAN+rVV10": 0.97, "optB88-vdW": 0.92, "RPBE": 0.84}, "reaction_energy_eV": {"rev-vdW-DF2": -1.32, "r²SCAN+rVV10": -1.31, "optB88-vdW": -1.32, "RPBE": -1.15, "range": "0.17 eV, 13% of their mean size (0.01 eV without RPBE)", "signs": "agree"}, "rates": {"about": "By transition-state theory, at kT/h over the highest in free energy of the top and the two sides, with no tunnelling, diffusion or count of equivalent paths. Where two fragments meet, a constant is per site, and is to be multiplied by both coverages. The adsorbate's atoms vibrate harmonically on a rigid slab, with imaginary modes and those under 50 cm⁻¹ raised to that, which understates the entropy of what is loosely bound.", "°C": [200, 300, 400], "forward": {"rev-vdW-DF2_zero_point_change_to_the_top_eV": -0.03, "rev-vdW-DF2_prefactor_over_the_top_at_300_°C_per_s": "6.5e+12", "log10_rate_constant_per_s": {"rev-vdW-DF2": [3.7, 5.4, 6.5], "r²SCAN+rVV10": [2.7, 4.5, 5.8], "optB88-vdW": [3.3, 5.0, 6.2], "RPBE": [4.1, 5.7, 6.8], "range": [1.4, 1.2, 1.0], "range_without_RPBE": [1.0, 0.9, 0.7]}}, "backward": {"rev-vdW-DF2_zero_point_change_to_the_top_eV": -0.02, "rev-vdW-DF2_prefactor_over_the_top_at_300_°C_per_s": "1.1e+13", "log10_rate_constant_per_s": {"rev-vdW-DF2": [-10.2, -6.2, -3.3], "r²SCAN+rVV10": [-11.1, -6.9, -3.9], "optB88-vdW": [-10.6, -6.4, -3.5], "RPBE": [-8.0, -4.3, -1.7], "range": [3.1, 2.6, 2.2], "range_without_RPBE": [0.9, 0.7, 0.6]}}}, "in_rev-vdW-DF2": {"apart": {"SiCl2N(CH3)2*": "N to 1 Ti; Si to 3 Ti; Cl to 1 Ti (×2)", "SiClN(CH3)2*": "N to 1 Ti; Si to 3 Ti; Cl to 1 Ti", "Cl*": "Cl to 3 Ti"}, "along_the_path": {"before": {"eV_against_the_top_on_the_structures_mesh": -0.02, "parting_Si10–Cl11_Å": 2.38, "bonded": "N to 1 Ti; Si to 2 Si and 4 Ti; Cl to 1 Ti (×2)"}, "top": {"eV_against_the_top_on_the_structures_mesh": 0.0, "parting_Si10–Cl11_Å": 2.73, "bonded": "N to 1 Ti; Si to 2 Si and 4 Ti; Cl to 1 Ti (×2)"}, "after": {"eV_against_the_top_on_the_structures_mesh": -0.01, "parting_Si10–Cl11_Å": 3.27, "bonded": "N to 1 Ti; Si to 2 Si and 3 Ti; Cl to 1 Ti (×2)"}}, "at_the_top": {"bonds_to_the_slab_Å": {"N5–Ti(s)": [2.35], "Si10–Ti(s)": [2.4, 2.81, 3.11, 3.12], "Si10–Si(s)": [2.59, 2.72], "Cl11–Ti(s)": [2.37], "Cl12–Ti(s)": [2.59]}, "own_bonds_Å": {"C1–N5": 1.49, "N5–C6": 1.49, "N5–Si10": 1.83, "Si10–Cl12": 2.29}, "bader_charge_e": -0.97, "bader_charges_e": {"C1": 0.29, "N5": -1.4, "C6": 0.29, "Si10": 1.06, "Cl11": -0.62, "Cl12": -0.7}, "work_function_eV": {"clean": 4.54, "with_it": 4.25}, "d_band_centre_of_the_bonded_atoms_when_clean_eV": 1.02, "moment_of_the_cell_μB": {"clean": 2.07, "with_it": 1.74}, "largest_move_of_a_slab_atom_Å": 0.36, "wavenumbers_cm-1": "32i 77 84 97 125 151 167 176 184 212 225 252 262 310 338 410 424 573 898 998 1073 1092 1128 1206 1383 1412 1417 1426 1436 1445 2915 2924 2979 2989 3030 3036", "structure_Å": "C1 0.00 0.00 2.90; H2 0.61 0.71 2.33; H3 -0.99 0.45 3.08; H4 0.49 -0.20 3.87; N5 -0.18 -1.27 2.15; C6 -0.96 -2.19 3.02; H7 -0.45 -2.32 3.99; H8 -1.96 -1.75 3.19; H9 -1.08 -3.17 2.54; Si10 1.22 -1.96 1.20; Cl11 3.25 -0.63 2.45; Cl12 1.76 -3.82 2.43; Ti(s) -1.16 -1.02 0.03; Ti(s) 1.51 -1.99 -1.18; Ti(s) 3.60 -0.26 0.14; Ti(s) 1.96 -4.74 0.01; Si(s) -0.37 -3.44 -0.20; Si(s) 1.13 0.34 -0.24"}}, "doubts": ["Some of these results are doubtful; see the notes after them."], "notes_on_the_results": {"doubts": ["SiCl2N(CH3)2* has no spin in r²SCAN+rVV10, which would make the slab a stronger magnet. Its energy includes rev-vdW-DF2's change with spin less the clean slab's, of -0.01 eV.", "SiCl2N(CH3)2* had the program's warning on its electronic state: unconfirmed state.", "SiClN(CH3)2* has no spin in r²SCAN+rVV10, which would make the slab a stronger magnet. Its energy includes rev-vdW-DF2's change with spin less the clean slab's, of -0.01 eV.", "SiClN(CH3)2* had the program's warning on its electronic state: unconfirmed state.", "Cl* has no spin in r²SCAN+rVV10, which would make the slab a stronger magnet. Its energy includes rev-vdW-DF2's change with spin less the clean slab's, of -0.03 eV.", "Cl* had the program's warning on its electronic state: unconfirmed state.", "The top has no spin in r²SCAN+rVV10, which would make the slab a stronger magnet. Its energy includes rev-vdW-DF2's change with spin less the clean slab's, of -0.02 eV.", "The top had the program's warning on its electronic state: unconfirmed state."]}, "run_times": ["a search for a fragment's poses with the learned potential PET-MAD (102 atoms): 732 s on 16 vCPUs (AMD EPYC).", "a search for a step's saddles with the learned potential PET-MAD (102 atoms): 1,203 s on 16 vCPUs (Intel Xeon).", "rev-vdW-DF2 search for a saddle and its ends in our DFT code, with the learned potential PET-MAD choosing the steps, 2 runs (102 atoms): 604 to 2,362 s each on 16 vCPUs (AMD EPYC).", "rev-vdW-DF2 relaxation of a slab in our DFT code (90 atoms): 360 s on 16 vCPUs (AMD EPYC).", "rev-vdW-DF2 single point on a slab in our DFT code, with a search for lower electronic states, 4 runs (90 to 102 atoms): 38 to 9,352 s each on 16 vCPUs (AMD EPYC, Intel Xeon).", "r²SCAN+rVV10 single point on a slab in our DFT code, with a search for lower electronic states, 2 runs (90 to 102 atoms): 178 to 334 s each on 16 vCPUs (AMD EPYC, Intel Xeon).", "optB88-vdW single point on a slab in our DFT code, with a search for lower electronic states (90 atoms): 889 s on 16 vCPUs (AMD EPYC).", "RPBE single point on a slab in our DFT code, with a search for lower electronic states (90 atoms): 1,175 s on 16 vCPUs (AMD EPYC).", "searches for saddles and their ends with a learned potential, and not DFT (102 atoms): 36 s on one shared H100.", "rev-vdW-DF2 single point on a slab in our DFT code, with a search for lower electronic states (102 atoms): 1,131 s on 32 vCPUs (AMD EPYC).", "optB88-vdW single point on a slab in our DFT code, with a search for lower electronic states (102 atoms): 651 s on 32 vCPUs (AMD EPYC).", "RPBE single point on a slab in our DFT code, with a search for lower electronic states (102 atoms): 1,139 s on 32 vCPUs (AMD EPYC).", "rev-vdW-DF2 force constants of an adsorbate by finite differences in our DFT code, 2 runs (102 atoms): 1,437 to 1,644 s each on 16 vCPUs (AMD EPYC)."]}